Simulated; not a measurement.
{"formula": "Ca4Cu3Si", "space_group": "Pmm2", "property": "orbital make-up of the electronic states", "method": {"name": "r²SCAN, with Löwdin's projections of the states", "program": "our DFT code", "known_error": "In our tests on 61 crystals, our DFT code and VASP agreed within 0.05 eV on a centre and 1 point on a share nine times in ten, but another choice of orbitals often changes a share by 10 to 60% of itself, and typically moves a centre by 0.1 eV, or by 0.3 for an early metal's d and 0.7 for a metal's p."}, "notes": ["Our DFT code projects the states on free atoms' orbitals, made orthogonal by Löwdin's method, and our own script averages over energy, so counts and shares are approximate.", "A shell's centre is the mean energy of the middle 80% of its filled states, over all its element's atoms, and its marks are the means around their 10% and 90% points. Its count includes its share of the bonds, so a formally empty shell has one too.", "Energies are from the Fermi level, and states are counted down to −12 eV, or −17 for Si 3p. A shell may have gaps between its marks, so its centre is a mean and needn't be a level. Weight in a distant band can pull a mark far out, and the centre too.", "Densities of states are of both spins, and are converged to about 5%, except beside narrow peaks and in dips. Those at the Fermi level are averaged over about 0.1 eV, so beside a steep edge they take in its tail.", "The rest of the states lies in shells that aren't named, such as most elements' outer s, or in no orbital, as between the atoms. Most metals' empty p shells aren't projected on, so their neighbours' counts and shares take in part of that weight.", "The empty d shell of Ca is projected on for the shares, and not for the counts.", "The d shell of Ca is wide enough to take in part of the neighbours' states, so its weight at the Fermi level can be too high."], "values": {"filled_shells": {"Cu 3d": {"electrons_per_atom": 9.8, "centre_eV": -3.12, "lower_mark_eV": -3.7, "upper_mark_eV": -2.4}, "Si 3p": {"electrons_per_atom": 4.1, "centre_eV": -2.06, "lower_mark_eV": -4.2, "upper_mark_eV": -0.5}}, "states_at_the_fermi_level_per_eV_per_atom": 0.5, "mean_states_per_eV_per_atom_in_ranges_from_the_fermi_level": {"−1.5 to 0 eV": 0.46, "−0.3 to 0 eV": 0.52, "0 to 0.3 eV": 0.57, "0 to 1.5 eV": 0.68}, "shares_at_the_fermi_level_percent": {"Ca 3d": 47, "Si 3p": 9, "Cu 3d": 5, "the rest": 39}, "states_at_the_fermi_level_per_eV_per_atom_of_its_element": {"Ca 3d": 0.47, "Cu 3d": 0.062, "Si 3p": 0.36}}, "structure": {"cell": {"a": 4.234, "b": 4.41, "c": 10.268}, "sites": [["Ca", "1a", 0, 0, 0], ["Ca", "1b", 0, 0.5, 0.4964], ["Ca", "1c", 0.5, 0, 0.2838], ["Ca", "1d", 0.5, 0.5, 0.786], ["Cu", "1a", 0, 0, 0.6948], ["Cu", "1b", 0, 0.5, 0.1873], ["Cu", "1c", 0.5, 0, 0.5858], ["Si", "1d", 0.5, 0.5, 0.0902]], "relaxed_in": "r²SCAN", "starting_structure": "a calculated one from the Alexandria database"}, "ground_state": {"method": "r²SCAN", "program": "our DFT code", "energy_above_hull_meV_per_atom": 46, "magnetic_order": "none"}, "notes_on_the_results": {"notes": ["Within 1.5 eV of the Fermi level the density of states, per eV and atom and averaged over about 0.1 eV, is highest (1.11) at the upper end of that range. Within 1.5 eV of the Fermi level it is lowest (0.35) at −0.40 eV."]}, "run_times": {"this_property": ["Our DFT code, r²SCAN single point with density of states, 2 runs (8 atoms, 288 k-points, 1,680-point k-mesh for the density of states): 34 to 44 s each on 16 vCPUs (AMD EPYC).", "Of these, the runs added for the analysis of the shells (methods run: r²SCAN) used 12 vCPU-minutes.", "Of these, the runs added for the analysis of the Fermi level (methods run: r²SCAN) used 9.1 vCPU-minutes.", "A calculation may also rest on runs that weren't added for it."]}}